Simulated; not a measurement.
{"formula": "Pt2TeSe", "space_group": "R3m", "property": "plasma frequency and Fermi velocity", "method": {"name": "r²SCAN+rVV10", "program": "The DFT code and BoltzTraP2 26.3.1", "known_error": "In our tests on 28 metals, its plasma frequencies missed the measured ones by 13% in the median and were mostly too high, most of all in the magnets Fe and FeSn, at 1.7 and 2.6 times the measured."}, "notes": ["BoltzTraP2 interpolated the bands from 290 irreducible k-points. The sums over the Fermi surface are at 300 K, without spin–orbit coupling. The plasma frequency is Drude's, unscreened. All electrons are taken to have one mean free path λ, which isn't calculated. Correlations that make electrons heavier are left out."], "values": {"plasma_frequency_eV": 5.93, "rms_fermi_velocity_1e5_m_per_s": 7.73, "resistivity_times_mean_free_path_1e-16_ohm_m2": 11.2, "lowest_plasma_frequency_eV": 4.72, "highest_plasma_frequency_eV": 6.45, "resistivity_times_mean_free_path_along_best_axis_1e-16_ohm_m2": 9.59, "resistivity_times_mean_free_path_along_worst_axis_1e-16_ohm_m2": 16.9}, "structure": {"cell": {"a": 3.848, "c": 19.864}, "sites": [["Pt", "3a", 0, 0, 0], ["Pt", "3a", 0, 0, 0.2559], ["Te", "3a", 0, 0, 0.5229], ["Se", "3a", 0, 0, 0.7204]], "relaxed_in": "r²SCAN+rVV10", "starting_structure": "a calculated one from the Alexandria database"}, "ground_state": {"method": "r²SCAN+rVV10", "program": "dft", "energy_above_hull_meV_per_atom": 53, "magnetic_order": "none"}, "notes_on_the_results": {"notes": ["The plasma frequency is 6.45 eV in the ab plane and 4.72 along c, with a root mean square of 5.93. On their own k-mesh, these sums have 0.48 states per eV and atom at the Fermi level.", "The resistivity times λ is 9.59 × 10⁻¹⁶ Ω m² in the ab plane and 16.9 along c, with a harmonic mean of 11.2."]}, "run_times": {"this_property": ["r²SCAN+rVV10 single point with band energies, 3 runs (4 atoms, 500 k-points): from 18 s (bands at 98 k-points) to 34 s (bands at 320 k-points) on 4 vCPUs (Intel Xeon), summing to 76 s.", "BoltzTraP2, band interpolation and Boltzmann transport, 2 runs (4 atoms, 4 bands): 9 s (98 irreducible k-points) and 11 s (290 irreducible k-points) on 4 vCPUs (AMD EPYC).", "Together these used 6.4 vCPU-minutes."]}}